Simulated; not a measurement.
{"material": "amorphous Ca₀.₆Hf₀.₄O₁.₄ on monolayer MoTe₂", "family": "amorphous insulators on monolayer channels", "design": {"channel": "MoTe2", "host": "Ca", "guest": "Hf", "share": 0.4, "nitrogen": 0}, "what": "one cell of amorphous Ca₀.₆Hf₀.₄O₁.₄", "formula": "Ca27Hf18O63", "method": "Quenched from the melt with the learned potential PET-MAD, which also gave the vibrations, and relaxed with its cell in r²SCAN (our DFT code). The gap with vibrations is from one snapshot, so its difference from the gap at rest is noisy. A gap is at Γ. It passes over one filled level for every 20 anions, and up to as many empty ones that are spread over fewer than ten atoms. The optical permittivity is from r²SCAN in VASP.", "check_against_measurements": {"summary": "This method failed its check, against 20 barriers for holes by photoemission on MoS₂ and WS₂ of one or more layers. A change of insulator was 1.31 eV off (root mean square), where 0.5 was allowed and predicting no change gives 1.28. The values were 1.0 eV off, and the worst, one each of TiO₂ and ZnO, 2.5 eV. Three changes of channel on silica were 0.95 eV off, against 0.57. Six conduction edges by internal photoemission were from 0.4 eV too low to 1.4 eV too high. These figures are from before hydrogen was tethered to the anions in the melt. The channel's gap, which the barrier for electrons subtracts, is unchecked, as are the density, the permittivity and the bonds.", "properties": {}}, "caveats": ["By our own rule, a cell is partly crystallised if its cations' strongest Bragg peak is over half a perfect crystal's. Glassy ones have 0.15 to 0.4 of it, and some lie between.", "The hybrid's gaps of these glasses can miss those of real films by about 2 eV either way. Silica's is 9.9 eV against a measured 8.9 (Afanas'ev and Stesmans, 2000)."], "quench_ps": 13.8, "partly_crystallised": false, "density_g_cm3": 5.541, "optical_permittivity_zz": 3.505, "gap_ev": {"r2scan": 4.034, "hse06": 5.013, "dielectric_dependent_pbe0": 6.067, "dielectric_dependent_pbe0_with_vibrations": 5.909}, "cations": {"Ca": {"anions_around": 5.444, "median_bond_angstrom": 2.348}, "Hf": {"anions_around": 5.722, "median_bond_angstrom": 2.07}}, "largest_force_left_ev_angstrom": 0.028, "structure_from_learned_potential": {"lattice_angstrom": [[11.691, 0.0, 0.0], [0.0, 11.691, 0.0], [0.0, 0.0, 11.691]], "sites_fractional": [["O", 0.9671, 0.2817, 0.7474], ["Ca", 0.3428, 0.5313, 0.828], ["O", 0.2894, 0.8868, 0.0532], ["O", 0.2399, 0.599, 0.4774], ["Ca", 0.8044, 0.0433, 0.0227], ["Ca", 0.2984, 0.3098, 0.9949], ["O", 0.397, 0.1523, 0.0709], ["Hf", 0.6617, 0.0928, 0.7387], ["Ca", 0.8193, 0.3737, 0.625], ["O", 0.6472, 0.6823, 0.8144], ["O", 0.5599, 0.6867, 0.0723], ["Hf", 0.3395, 0.5288, 0.3567], ["Ca", 0.839, 0.2804, 0.8909], ["O", 0.651, 0.2414, 0.9656], ["O", 0.401, 0.8132, 0.8637], ["O", 0.0924, 0.9262, 0.2027], ["Ca", 0.6942, 0.2809, 0.1493], ["Ca", 0.338, 0.1164, 0.7405], ["O", 0.2186, 0.2486, 0.8293], ["O", 0.8744, 0.0937, 0.3642], ["O", 0.6944, 0.2627, 0.7288], ["O", 0.0299, 0.9766, 0.7063], ["O", 0.9583, 0.2997, 0.5122], ["O", 0.7222, 0.3194, 0.4538], ["O", 0.3455, 0.6397, 0.0192], ["Ca", 0.0829, 0.6093, 0.6268], ["Hf", 0.0987, 0.3692, 0.8089], ["O", 0.02, 0.7856, 0.5195], ["O", 0.9878, 0.3824, 0.9596], ["O", 0.4856, 0.0056, 0.4414], ["O", 0.8411, 0.766, 0.6759], ["O", 0.7585, 0.5548, 0.6064], ["O", 0.7026, 0.8546, 0.4066], ["Ca", 0.6016, 0.7331, 0.268], ["Hf", 0.5234, 0.7784, 0.7557], ["Hf", 0.5851, 0.3557, 0.8397], ["Hf", 0.5394, 0.1076, 0.9965], ["O", 0.1747, 0.7579, 0.7024], ["O", 0.7463, 0.6077, 0.3201], ["O", 0.3267, 0.4463, 0.1603], ["Hf", 0.804, 0.6285, 0.7553], ["O", 0.6476, 0.085, 0.1396], ["Ca", 0.5619, 0.5523, 0.6113], ["Hf", 0.2065, 0.5708, 0.1054], ["O", 0.2881, 0.0715, 0.3085], ["O", 0.1343, 0.0611, 0.5099], ["O", 0.4656, 0.4799, 0.4672], ["O", 0.1858, 0.4514, 0.6864], ["Hf", 0.9841, 0.5624, 0.957], ["Ca", 0.999, 0.1421, 0.6235], ["O", 0.1762, 0.486, 0.9379], ["Hf", 0.6041, 0.9224, 0.5267], ["Ca", 0.9093, 0.8843, 0.8138], ["Ca", 0.3344, 0.7435, 0.5701], ["O", 0.8408, 0.8919, 0.1243], ["O", 0.9762, 0.5577, 0.4134], ["Ca", 0.3244, 0.2589, 0.2502], ["Hf", 0.4753, 0.5319, 0.0994], ["O", 0.4249, 0.645, 0.7078], ["Ca", 0.5596, 0.2143, 0.4818], ["O", 0.2429, 0.8642, 0.4416], ["O", 0.5872, 0.9352, 0.708], ["Ca", 0.1737, 0.0388, 0.0554], ["Hf", 0.1251, 0.8918, 0.6006], ["O", 0.8805, 0.2081, 0.0761], ["O", 0.719, 0.4609, 0.8501], ["O", 0.5334, 0.7706, 0.5702], ["Ca", 0.7111, 0.5993, 0.9993], ["Ca", 0.0882, 0.404, 0.4109], ["O", 0.6809, 0.0771, 0.5687], ["O", 0.0326, 0.2578, 0.296], ["Ca", 0.6203, 0.4496, 0.3351], ["O", 0.5118, 0.1462, 0.8227], ["O", 0.5545, 0.942, 0.9744], ["O", 0.4802, 0.4032, 0.7146], ["Ca", 0.8356, 0.7075, 0.4859], ["Ca", 0.7647, 0.9769, 0.2744], ["Hf", 0.308, 0.0372, 0.4814], ["Ca", 0.0716, 0.071, 0.3293], ["Ca", 0.2815, 0.8642, 0.2499], ["Ca", 0.3347, 0.3757, 0.5812], ["O", 0.1534, 0.2295, 0.098], ["O", 0.3684, 0.182, 0.5615], ["O", 0.271, 0.3764, 0.3876], ["Hf", 0.994, 0.8266, 0.1082], ["Ca", 0.2046, 0.8008, 0.8947], ["O", 0.0431, 0.9142, 0.9641], ["O", 0.0913, 0.6847, 0.0256], ["Ca", 0.1053, 0.71, 0.3716], ["O", 0.8743, 0.6924, 0.9104], ["O", 0.8481, 0.3765, 0.2487], ["O", 0.9673, 0.5349, 0.779], ["O", 0.5231, 0.2507, 0.2974], ["Ca", 0.4834, 0.0584, 0.2507], ["Hf", 0.448, 0.8206, 0.0347], ["O", 0.8705, 0.5454, 0.0814], ["O", 0.4604, 0.4252, 0.9504], ["O", 0.7932, 0.051, 0.8327], ["Hf", 0.0084, 0.3121, 0.1304], ["O", 0.4814, 0.5832, 0.2684], ["O", 0.6236, 0.4576, 0.1264], ["Hf", 0.8664, 0.2601, 0.3793], ["Hf", 0.8938, 0.5553, 0.2562], ["O", 0.472, 0.8669, 0.2047], ["O", 0.3, 0.9556, 0.6385], ["O", 0.2475, 0.655, 0.2484], ["O", 0.0706, 0.4766, 0.1764], ["O", 0.969, 0.7098, 0.2348]]}, "structure_after_r2scan": {"lattice_angstrom": [[11.631, 0.075, -0.137], [0.075, 11.445, 0.069], [-0.137, 0.069, 11.94]], "sites_fractional": [["O", 0.964, 0.2779, 0.7487], ["Ca", 0.3391, 0.5298, 0.8225], ["O", 0.2779, 0.8971, 0.0442], ["O", 0.2397, 0.5894, 0.4766], ["Ca", 0.814, 0.0304, 0.0218], ["Ca", 0.3001, 0.3083, 0.9951], ["O", 0.4094, 0.16, 0.0791], ["Hf", 0.657, 0.0951, 0.7395], ["Ca", 0.8186, 0.3669, 0.6219], ["O", 0.6465, 0.6908, 0.8099], ["O", 0.5567, 0.6903, 0.0691], ["Hf", 0.3429, 0.5281, 0.3559], ["Ca", 0.8396, 0.2746, 0.8903], ["O", 0.6589, 0.2439, 0.9665], ["O", 0.395, 0.8229, 0.8633], ["O", 0.0858, 0.9316, 0.1971], ["Ca", 0.7044, 0.2809, 0.1457], ["Ca", 0.3417, 0.1041, 0.7446], ["O", 0.213, 0.2373, 0.8383], ["O", 0.883, 0.0948, 0.3629], ["O", 0.6879, 0.2669, 0.7249], ["O", 0.0428, 0.9694, 0.714], ["O", 0.9637, 0.2949, 0.5164], ["O", 0.7288, 0.3173, 0.4497], ["O", 0.34, 0.6504, 0.0182], ["Ca", 0.0799, 0.6057, 0.6298], ["Hf", 0.0961, 0.3663, 0.811], ["O", 0.022, 0.7795, 0.5233], ["O", 0.9868, 0.3775, 0.9598], ["O", 0.4912, 0.007, 0.4433], ["O", 0.8344, 0.7682, 0.6712], ["O", 0.7598, 0.5522, 0.607], ["O", 0.7014, 0.8531, 0.4071], ["Ca", 0.6047, 0.7366, 0.2592], ["Hf", 0.5154, 0.7862, 0.7561], ["Hf", 0.5815, 0.3558, 0.84], ["Hf", 0.5459, 0.1112, 0.0012], ["O", 0.1799, 0.7487, 0.7024], ["O", 0.748, 0.6077, 0.3178], ["O", 0.3266, 0.4457, 0.1528], ["Hf", 0.8029, 0.6275, 0.7543], ["O", 0.6527, 0.0848, 0.1424], ["Ca", 0.5627, 0.5572, 0.6168], ["Hf", 0.207, 0.5751, 0.1046], ["O", 0.2896, 0.0715, 0.3152], ["O", 0.1377, 0.0602, 0.5152], ["O", 0.4704, 0.4856, 0.4693], ["O", 0.1824, 0.4389, 0.6835], ["Hf", 0.9829, 0.5604, 0.9605], ["Ca", 0.002, 0.1376, 0.6286], ["O", 0.1753, 0.488, 0.9335], ["Hf", 0.61, 0.9206, 0.5298], ["Ca", 0.9051, 0.8853, 0.8082], ["Ca", 0.3384, 0.738, 0.5632], ["O", 0.8278, 0.8773, 0.1349], ["O", 0.9778, 0.5484, 0.4081], ["Ca", 0.319, 0.2576, 0.2454], ["Hf", 0.4761, 0.533, 0.0976], ["O", 0.4211, 0.6494, 0.7104], ["Ca", 0.5637, 0.2144, 0.4822], ["O", 0.2409, 0.8618, 0.4373], ["O", 0.5663, 0.9479, 0.7046], ["Ca", 0.1471, 0.0437, 0.0406], ["Hf", 0.13, 0.8868, 0.6018], ["O", 0.8902, 0.1993, 0.0767], ["O", 0.7162, 0.4643, 0.8484], ["O", 0.5382, 0.7684, 0.5754], ["Ca", 0.7079, 0.6085, 0.9915], ["Ca", 0.0995, 0.4002, 0.4327], ["O", 0.691, 0.0729, 0.5759], ["O", 0.0424, 0.2656, 0.3008], ["Ca", 0.6202, 0.4476, 0.3338], ["O", 0.5109, 0.1588, 0.8294], ["O", 0.5543, 0.9434, 0.9737], ["O", 0.4738, 0.4089, 0.7176], ["Ca", 0.8334, 0.7018, 0.4851], ["Ca", 0.7692, 0.9764, 0.2784], ["Hf", 0.3126, 0.0351, 0.4838], ["Ca", 0.079, 0.0709, 0.3314], ["Ca", 0.2767, 0.871, 0.2442], ["Ca", 0.3395, 0.3764, 0.5809], ["O", 0.1585, 0.2293, 0.1041], ["O", 0.3719, 0.178, 0.5691], ["O", 0.2788, 0.3732, 0.3842], ["Hf", 0.9861, 0.8245, 0.111], ["Ca", 0.2068, 0.7932, 0.8914], ["O", 0.0004, 0.9326, 0.9733], ["O", 0.0873, 0.692, 0.0233], ["Ca", 0.1072, 0.7082, 0.3752], ["O", 0.873, 0.6938, 0.9043], ["O", 0.8526, 0.3741, 0.2429], ["O", 0.9689, 0.534, 0.7812], ["O", 0.5228, 0.2535, 0.3041], ["Ca", 0.4877, 0.0625, 0.2526], ["Hf", 0.4404, 0.8267, 0.0327], ["O", 0.8666, 0.5554, 0.0804], ["O", 0.4603, 0.4288, 0.949], ["O", 0.7885, 0.0506, 0.8338], ["Hf", 0.0113, 0.311, 0.1327], ["O", 0.4813, 0.5834, 0.2642], ["O", 0.6245, 0.458, 0.1273], ["Hf", 0.8757, 0.2631, 0.3792], ["Hf", 0.8936, 0.5554, 0.2534], ["O", 0.4653, 0.8709, 0.1989], ["O", 0.3081, 0.9418, 0.6337], ["O", 0.245, 0.6554, 0.2483], ["O", 0.067, 0.482, 0.156], ["O", 0.9742, 0.7092, 0.2392]]}, "run_times": ["r²SCAN and HSE06 on the channel in our DFT code, 2 runs (3 to 12 atoms): 17 to 235 s each on 16 vCPUs (AMD EPYC, Intel Xeon).", "melt, quench and vibrations of the glass with PET-MAD, 6 runs (108 atoms): 1,564 to 2,542 s each on 4 vCPUs (AMD EPYC).", "r²SCAN relaxation of the glass in our DFT code, 6 runs (108 atoms): 190 to 633 s each on 16 vCPUs (AMD EPYC, Intel Xeon).", "levels of the glass in our DFT code, once with HSE06 and twice with dielectric-dependent PBE0, 6 runs (108 atoms): 453 to 905 s each on 16 vCPUs (AMD EPYC, Intel Xeon).", "melt and quench of the film with PET-MAD, 16 runs (156 atoms): 2,237 to 2,769 s each on 4 vCPUs (AMD EPYC).", "relaxation of the sheet on the film with PET-MAD and D3, 16 runs (192 atoms): 594 to 1,136 s each on 4 vCPUs (AMD EPYC).", "r²SCAN+rVV10 relaxation of the stack in our DFT code, 16 runs (192 atoms): 153 to 518 s each on 16 vCPUs (AMD EPYC, Intel Xeon)."]}